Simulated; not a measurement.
{"subject": "Diffusion of one Cu adatom on Ru(0001) with Cu in a quarter of its top layer", "series": ["Adatoms on Ru(0001) with Cu in a quarter of its top layer, in which the adatom changes", "Cu adatoms on Ru(0001), with a solute in a quarter of its top layer, in which the solute changes"], "substrate": "The cell has Cu₄Ru₆₀ and one adatom, in 10.79 × 10.79 Å at 60°, and is 21.9 Å high. It was cut from the hcp crystal (a = 2.697 Å in r²SCAN+rVV10, and r²SCAN+rVV10's c/a of 1.577), with close-packed rows along x, and its lowest 32 atoms are held. The added element's arrangement is a chosen model, p(2×2), and wasn't compared with others, such as mixed, clustered or misfitted ones. The clean slab was relaxed in each semilocal method, also from one random shake, which found nothing lower by over 0.02 eV. No other reconstruction was tried, whatever the real face does.", "method": {"r²SCAN+rVV10": "Plane-wave PAW in the DFT code, with a cutoff of 450 eV (the middle of a smooth one), 3 × 3 k-points centred on Γ, Gaussian smearing of 0.15 eV extrapolated to zero, and a dipole correction. Sites and saddles were run without spin, unless a test of each found a lower magnetic state. Each site and saddle is converged to 0.03 eV/Å on DFT's own forces, and each saddle's DFT curvature along its path is negative or nearly zero, unless a doubt says otherwise. Forces had an SCF tolerance of 1e-6 eV an atom, which is looser than the default. Each energy had the default, and the program's search for lower electronic states. In a magnetic slab that search keeps the order of the slab's moments.", "PBEsol": "Converged in the same way at its own lattice constant (-0.2%), with a cutoff of 420 eV. Its points began at r²SCAN+rVV10's, and it had no search of its own for other sites or paths.", "RPBE": "Converged in the same way at its own lattice constant (+1.4%), with a cutoff of 420 eV. Its points began at r²SCAN+rVV10's, and it had no search of its own for other sites or paths.", "search": "The learned potential PET-MAD-S v1.6.0, corrected to this case's 19 r²SCAN+rVV10 points, proposed the structures. From 9 unlike places it found 4 sites and traced 4 paths between sites, and 6 exchanges with one surface atom, of which DFT followed the lowest if it came within about 0.6 eV of the hops. Every energy here is DFT's, but which sites a saddle joins, and the stability of each point in other directions, rest on that corrected potential. An exchange that DFT didn't follow can still end far below the adatom's lowest site.", "left_out": "The energies have no zero-point or thermal part, and no spin–orbit coupling. The cell is neutral, and the surface has no defects but those named."}, "known_errors": ["No measurement on a strained, capped, alloyed or partly covered metal was compared. Against 87 measured barriers on flat faces, mostly of metals, r²SCAN+rVV10's median error is 26% (0.08 eV), more often too high than too low, which misses our mark of 20%. Between cases that share an adatom or a substrate and differ by over 0.1 eV, it has the right order in 169 of 186 pairs, with a mean error of 47% of the mean difference. The measurements have errors too, and those of different laboratories sometimes differ severalfold. On the 67 that all three have, the median errors are 25% in r²SCAN+rVV10, 26% in PBEsol and 19% in RPBE.", "Against 26 measured adsorption energies of metal atoms, nearly all on metals, r²SCAN+rVV10's median error is 26% (0.53 eV; always guessing the measured median gives 15%), and it binds too strongly in 21. That misses our mark of 10%.", "A harder search from other starts, begun on another potential, was made for 24 random cases of this sort. It changed none of 31 barriers by over 0.03 eV, and 2 more had a value in only one of the searches. Rearranged structures are only met by chance, and it met one over 0.1 eV below the usual search's lowest in 1 of those cases. In one its lowest site was 1.6 eV (20%) higher.", "In 15 random cases on flat metals, two more layers with a finer k-mesh and more vacuum changed barriers by a mean of 0.01 eV (2% of their mean size) and at most 0.03 eV, and adsorption energies by a mean of 0.04 eV (1% or less of their mean size) and at most 0.14 eV. In 1 case the larger cell gave no barrier. In one more the two cells' lowest sites were unlike structures, 2.8 eV apart.", "In 11 random cases on flat metals, a wider cell changed barriers by a mean of 0.01 eV (3% of their mean size) and at most 0.07 eV, and adsorption energies by a mean of 0.04 eV (1% of their mean size) and at most 0.11 eV. In one more the two cells' lowest sites were unlike structures, 1.1 eV apart."], "meanings": "An adsorption energy is from the clean slab and the free atom, and is negative where the atom binds. A barrier for hopping is the highest saddle on the lowest route that was found from the adatom's lowest site to a copy of it, less that site's energy. A structure counts as rearranged, and not as a site, if an atom of the slab has left its place, or if the adatom lies over 2 Å below where it would touch the slab from above (by covalent radii).", "doubts": ["Some of these results are doubtful; see the notes after them."], "energies_eV": {"barrier for hopping, in the easiest direction": {"r²SCAN+rVV10": 0.183, "PBEsol": 0.228, "RPBE": 0.225}, "adsorption energy": {"r²SCAN+rVV10": -3.55, "PBEsol": -3.558, "RPBE": -2.735}}, "agreement_between_methods": ["The barrier for hopping spans 0.045 eV among these 3 methods, or 21% of their mean size.", "The adsorption energy spans 0.823 eV among these 3 methods, or 25% of their mean size.", "They agree on the sign of each energy that more than one of them gives."], "rates_per_second": {"about": "At 25, 100, 250 and 400 °C, for crossing one copy of that saddle from the site that its barrier counts from, by transition-state theory with no tunnelling or recrossing. Every method takes r²SCAN+rVV10's prefactors, which treat the adatom alone, on a held slab, as a quantum harmonic oscillator. The prefactors haven't been checked against measurements, and an error of 0.1 eV in a barrier changes a rate 49-fold at 25 °C and 5.6-fold at 400 °C.", "hopping, in the easiest direction": {"prefactor": "1.9e12, 1.9e12, 1.9e12, 1.9e12 (from vibrations of 2.7, 2.7 and 5.6 THz at the site, and 3.6 and 5.8 THz across the saddle)", "r²SCAN+rVV10": "1.6e9, 6.5e9, 3.3e10, 8.2e10", "PBEsol": "2.7e8, 1.6e9, 1.2e10, 3.8e10", "RPBE": "3.0e8, 1.8e9, 1.3e10, 4.0e10", "fastest_over_slowest": "5.8, 4.1, 2.7, 2.2"}}, "routes_in_r²SCAN+rVV10": {"barrier for hopping, in the easiest direction": "Routes of this height span the whole plane. On the corrected potential one of them has 4 moves, of 1.5, 1.6, 1.6 and 1.5 Å, and advances by (-2.7, -4.7) Å."}, "sites_and_saddles_in_r²SCAN+rVV10": {"lowest site": {"place": "an hcp hollow (above an atom of the second layer)", "nearest_neighbours_A": "3 Ru at 2.50", "height_over_the_clean_slab's_outermost_atom_A": 1.79, "most_displaced_atom_of_the_slab": "Ru, by 0.07 Å", "adatom's_Bader_charge_e": 0.06, "adatom's_Hirshfeld_moment_muB": 0.0, "cell's_moment_muB": 0.55, "change_in_the_work_function_eV": -0.3, "atoms_around_the_adatom_A": "Cu 0.00 0.00 0.00; Ru 1.42 -0.82 -1.89; Ru -1.42 -0.82 -1.89; Ru 0.00 1.63 -1.89; Cu 0.00 -3.11 -1.78; Cu 2.69 1.55 -1.78; Cu -2.69 1.55 -1.78; Ru 0.00 0.00 -3.95"}, "saddle of the hop": {"energy_over_the_lowest_site_eV": 0.183, "place": "a bridge", "nearest_neighbours_A": "1 Cu at 2.33, 1 Ru at 2.38", "height_over_the_clean_slab's_outermost_atom_A": 1.79, "most_displaced_atom_of_the_slab": "Cu, by 0.11 Å", "adatom's_Bader_charge_e": 0.06, "adatom's_Hirshfeld_moment_muB": 0.0, "cell's_moment_muB": 4.14, "change_in_the_work_function_eV": -0.29, "adatom's_rough_share_of_the_motion_along_the_path": 0.98, "atoms_around_the_adatom_A": "Cu 0.00 0.00 0.00; Cu -0.68 -1.28 -1.83; Ru 0.74 1.18 -1.93; Ru -1.95 1.11 -1.87; Ru 2.03 -1.17 -1.87; Ru -3.34 -1.17 -1.90; Ru -0.62 3.50 -1.90; Ru 0.71 -0.42 -3.96; Ru 3.41 1.15 -1.90; Ru 0.72 -3.54 -1.90"}, "other site 1": {"energy_over_the_lowest_site_eV": 0.033, "place": "an fcc hollow (above no atom of the second layer)", "nearest_neighbours_A": "3 Ru at 2.52", "height_over_the_clean_slab's_outermost_atom_A": 1.87, "most_displaced_atom_of_the_slab": "Ru, by 0.04 Å", "adatom's_Bader_charge_e": 0.06, "adatom's_Hirshfeld_moment_muB": 0.0, "change_in_the_work_function_eV": -0.33, "atoms_around_the_adatom_A": "Cu 0.00 0.00 0.00; Ru -1.37 0.79 -1.97; Ru 1.37 0.79 -1.97; Ru 0.00 -1.58 -1.97; Cu 0.00 3.11 -1.85; Cu -2.69 -1.56 -1.85; Cu 2.69 -1.56 -1.85"}}, "clean_surface": {"work_function_eV": {"r²SCAN+rVV10": 5.0, "PBEsol": 5.04, "RPBE": 4.71}, "top_layer's_d_band_centre_from_the_Fermi_level_eV": {"r²SCAN+rVV10": {"Cu": -2.68, "Ru": -1.52}}, "largest_Hirshfeld_moment_of_an_atom_muB": {"r²SCAN+rVV10": 0.28, "PBEsol": 0.0, "RPBE": 0.0}}, "free_atom": {"moment_muB": {"r²SCAN+rVV10": 1.0, "PBEsol": 1.0, "RPBE": 1.0}}, "notes_on_the_results": {"doubts": ["For the other site 1, the program warned in r²SCAN+rVV10 that it couldn't rule out a lower magnetic state.", "The clean slab is magnetic in r²SCAN+rVV10 (up to 0.28 μB on an atom), but not in PBEsol and RPBE. That magnetism may be an error of the functional, which its values then carry."]}, "run_times": ["r²SCAN+rVV10 relaxation of a bulk metal in the DFT code (2 atoms): 12 s on 8 vCPUs (AMD EPYC).", "r²SCAN+rVV10 relaxation of a clean slab (64 atoms): 1,483 s on 16 vCPUs (AMD EPYC).", "search for sites and paths on the learned potential PET-MAD-S v1.6.0 (65 atoms): 287 s on 8 vCPUs (AMD EPYC).", "r²SCAN+rVV10 single points that steer the search in the DFT code, 2 runs (65 atoms): 145 to 217 s each on 16 vCPUs (Intel Xeon, Intel Xeon 6975P-C).", "search for sites and paths on the learned potential PET-MAD-S v1.6.0, corrected to the DFT points so far, 2 runs (65 atoms): 226 to 500 s each on 8 vCPUs (AMD EPYC).", "r²SCAN+rVV10 points that settle a minimum, and its search for lower states, in the DFT code, 2 runs (65 atoms): 1,178 to 1,738 s each on 16 vCPUs (AMD EPYC).", "r²SCAN+rVV10 points that settle a saddle, and its search for lower states, in the DFT code, 3 runs (65 atoms): 1,686 to 3,338 s each on 16 vCPUs (AMD EPYC, AMD EPYC 9755, Intel Xeon).", "r²SCAN+rVV10 single point of a clean slab, with the search for lower states, in the DFT code (64 atoms): 2,920 s on 16 vCPUs (AMD EPYC).", "r²SCAN+rVV10 states of a free atom in the DFT code (1 atoms): 31 s on 8 vCPUs (AMD EPYC).", "r²SCAN+rVV10 single points for the adatom's vibrations in the DFT code, 2 runs (65 atoms): 958 to 1,557 s each on 16 vCPUs (Intel Xeon).", "PBEsol relaxation of a bulk metal in the DFT code (2 atoms): 8 s on 8 vCPUs (AMD EPYC).", "PBEsol relaxation of a clean slab, 2 runs (64 atoms): 28 to 269 s each on 16 vCPUs (AMD EPYC).", "PBEsol single point of a clean slab, with the search for lower states, in the DFT code (64 atoms): 269 s on 16 vCPUs (AMD EPYC).", "PBEsol states of a free atom in the DFT code (1 atoms): 11 s on 8 vCPUs (AMD EPYC).", "PBEsol points that settle a minimum, and its search for lower states, in the DFT code, 2 runs (65 atoms): 195 to 254 s each on 16 vCPUs (AMD EPYC, Intel Xeon 6975P-C).", "PBEsol points that settle a saddle, and its search for lower states, in the DFT code, 2 runs (65 atoms): 288 to 657 s each on 16 vCPUs (AMD EPYC, Intel Xeon).", "RPBE relaxation of a bulk metal in the DFT code (2 atoms): 8 s on 8 vCPUs (AMD EPYC).", "RPBE relaxation of a clean slab, 2 runs (64 atoms): 25 to 265 s each on 16 vCPUs (AMD EPYC).", "RPBE single point of a clean slab, with the search for lower states, in the DFT code (64 atoms): 279 s on 16 vCPUs (AMD EPYC).", "RPBE states of a free atom in the DFT code (1 atoms): 11 s on 8 vCPUs (AMD EPYC).", "RPBE points that settle a minimum, and its search for lower states, in the DFT code, 2 runs (65 atoms): 318 to 430 s each on 16 vCPUs (Intel Xeon).", "RPBE points that settle a saddle, and its search for lower states, in the DFT code, 2 runs (65 atoms): 571 to 581 s each on 16 vCPUs (Intel Xeon)."]}